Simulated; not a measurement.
{"formula": "La2NiTiS5", "space_group": "Cmc2_1", "property": "relaxed structure and formation energy", "method": {"name": "r²SCAN", "program": "dft", "known_error": "On magnetic metals in our tests, it missed measured formation enthalpies by 0.08 eV per atom and volumes by 2% on average. Its competing phases and elements may have used any of our builds. Put on one zero, their energies agreed within 0.13 meV per atom in nine of ten, but about one magnetic run in fifty ended in another state."}, "notes": ["A learned potential took the relaxation's first steps, and DFT finished it. No distortion of lower symmetry was looked for, except any that an order of spins or orbitals brings, so the crystal may be unstable against one.", "The hull is built from a list of measured and predicted phases of these elements, in the same method. Most of those were relaxed by a learned potential and then loosely by DFT, which in a few left the potential's cell as it was.", "In our tests the cohesive energies of 22 transition metals missed by 0.4 eV per atom on average, and a compound carries its elements' errors in proportion.", "A label such as La1 counts that element's sites, in the structure's order.", "Our list of phases has no other structure of this formula, so none was compared."], "caution": "Some of these results are doubtful; see the notes after them.", "structure": {"cell": {"a": 3.813, "b": 16.635, "c": 11.475}, "sites": [["La", "4a", 0, 0.1162, 0], ["La", "4a", 0, 0.1258, 0.3777], ["Ni", "4a", 0, 0.4246, 0.2507], ["Ti", "4a", 0, 0.1847, 0.6827], ["S", "4a", 0, 0.0474, 0.6518], ["S", "4a", 0, 0.294, 0.0339], ["S", "4a", 0, 0.3048, 0.3272], ["S", "4a", 0, 0.3446, 0.6859], ["S", "4a", 0, 0.4994, 0.413]], "relaxed_in": "r²SCAN", "before_relaxation": {"source": "a calculated one from the Alexandria database", "space_group": "Cmc2_1", "cell": {"a": 3.807, "b": 16.684, "c": 11.446}, "sites": [["La", "4a", 0, 0.1162, 0], ["La", "4a", 0, 0.1261, 0.3789], ["Ni", "4a", 0, 0.4245, 0.2524], ["Ti", "4a", 0, 0.1851, 0.6837], ["S", "4a", 0, 0.0479, 0.651], ["S", "4a", 0, 0.2935, 0.0346], ["S", "4a", 0, 0.3043, 0.329], ["S", "4a", 0, 0.3445, 0.6867], ["S", "4a", 0, 0.5, 0.4153]]}}, "values": {"formation_energy_eV_per_atom": -1.909, "energy_above_hull_meV_per_atom": 18, "cohesive_energy_eV_per_atom": 5.46, "band_gap_eV": 0.0, "states_at_fermi_level_per_eV_per_atom": 0.04, "unenhanced_sommerfeld_coefficient_mJ_per_K2_per_mol_of_atoms": 0.08, "density_g_per_cm3": 4.97, "volume_Å3_per_atom": 20.22, "magnetic_order": "ferrimagnetic", "kind_of_order_is_decided_in_this_method": false, "net_moment_μB_per_formula_unit": 0.0, "dimensions_of_bonding": 3, "is_polar": true, "nearest_neighbours_Å": {"Ni–S": 2.18, "Ti–S": 2.31, "La–S": 2.87}, "neighbours": {"La1": "8 S at 2.89 to 3.23 Å", "La2": "8 S (7 at 2.87 to 3.03 and 1 at 3.41 Å) [1 more S at 3.88 Å]", "Ni": "4 S (1 at 2.18, 1 at 2.24 and 2 at 2.27 Å) and 2 Ti at 2.75 Å [NiS₄ tetrahedron, angles 100 to 114°]", "Ti": "6 S at 2.31 to 2.66 Å and 2 Ni at 2.75 Å [TiS₆ octahedron, uneven bonds, angles 82 to 100°]", "S1": "2 Ni at 2.27 Å, 1 Ti at 2.31 Å and 2 La at 3.23 and 3.41 Å", "S2": "2 Ti at 2.58 Å (95° apart) and 3 La (2 at 2.94 and 1 at 2.98 Å)", "S3": "1 Ni at 2.18 Å, 2 Ti at 2.53 Å and 3 La (1 at 3.03 and 2 at 3.05 Å)", "S4": "1 Ti at 2.66 Å and 4 La (2 at 2.93 and 2 at 2.95 Å)", "S5": "1 Ni at 2.24 Å and 4 La (2 at 2.87 and 2 at 2.89 Å)"}, "shortest_distances_of_other_pairs_Å": {"La–Ni": 3.5, "La–Ti": 3.64, "La–La": 3.81, "Ni–Ni": 3.81, "Ti–Ti": 3.81}, "lowest_mixture_of_other_formulas": [{"formula": "La2S3", "space_group": "Pnma", "share_of_atoms": 0.556, "formation_energy_eV_per_atom": -2.517, "structure_is_from": "the Materials Project"}, {"formula": "NiTiS2", "space_group": "Pnma", "share_of_atoms": 0.444, "formation_energy_eV_per_atom": -1.189, "structure_is_by_analogy": true}], "energy_above_that_mixture_meV_per_atom": 18}, "notes_on_the_results": {"notes": ["The states at the Fermi level are averaged over about 0.1 eV. Its bands overlap so little that this average may be what gives it most of them, so they and the Sommerfeld coefficient are only rough.", "Through its 8 S, La1 shares faces with 3 La, edges with 3 La, 2 Ni and 3 Ti, and corners with 4 La, 2 Ni and 3 Ti. Through its 8 S, La2 shares faces with 3 La and 1 Ti, edges with 3 La and 2 Ti, and corners with 4 La, 5 Ni and 2 Ti. Through its 4 S, Ni shares edges with 2 La and 2 Ti, and corners with 7 La and 2 Ni (Ni–S–Ni 114°). Through its 6 S, Ti shares a face with 1 La, edges with 5 La, 2 Ni and 2 Ti, and corners with 5 La.", "The formation energy is relative to double hcp La, ferromagnetic fcc Ni, ω-Ti (lower in r²SCAN than its usual form) and orthorhombic S₈.", "The magnetic order is undecided, since the lowest states are too close to rank with confidence. DFT often gives a metal weak moments that the real one lacks, so this one's may not be real.", "It has no gap, as the valence and conduction bands overlap, by at least 0.03 eV.", "Its bands, in r²SCAN, touch or overlap only slightly, and that functional can close a real gap."]}, "run_times": {"relaxation_and_ground_state": ["The learned potential PET-OMat, first guess at the structure, which DFT may not use (18 atoms): 14 s on 4 vCPUs (AMD EPYC).", "r²SCAN single point, 2 runs (18 atoms): 35 s (120 k-points, light settings) and 45 s (24 k-points, spin-polarised) on 4 vCPUs (AMD EPYC).", "r²SCAN single point, 3 runs (18 atoms): from 24 s (270 k-points) to 57 s (270 k-points, spin-polarised) on 16 vCPUs (AMD EPYC), summing to 1.8 min.", "r²SCAN relaxation, 2 runs (18 atoms, 120 k-points): 32 s (7 steps) and 68 s (spin-polarised, 6 steps) on 16 vCPUs (AMD EPYC).", "r²SCAN single point with band energies, 3 runs (18 atoms, 270 k-points, spin-polarised): from 58 s (bands at 10 k-points) to 1.9 min (bands at 133 k-points) on 16 vCPUs (AMD EPYC), summing to 4.0 min.", "Together these used 2.1 vCPU-hours."]}}